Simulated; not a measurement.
{"formula": "Li2ZrO3", "space_group": "C2/c", "property": "relaxed structure and ground state", "method": {"name": "PBE+D3", "program": "dft", "in_general": "The crystal is relaxed with density functional theory in a plane-wave PAW code, using PBE+D3, with spin. That is PBE, a GGA functional, with the D3(BJ) correction for dispersion forces. DFT starts from a learned potential's guess (PET-MAD or PET-OMat) where that lies near the starting structure, and from the starting structure too where the guess goes far. A few collinear magnetic orders are tried wherever a moment survives, and the relaxation keeps the starting symmetry unless such an order lowers it. All this is at 0 K, for perfectly ordered crystals, without zero-point energy, spin–orbit coupling or a Hubbard U."}, "structure": {"cell": {"a": 5.296, "b": 9.025, "c": 5.35, "beta": 111.18}, "sites": [["Li", "4e", 0, 0.2431, 0.25], ["Li", "4e", 0, 0.9245, 0.25], ["Zr", "4e", 0, 0.5916, 0.25], ["O", "4c", 0.25, 0.25, 0], ["O", "8f", 0.2342, 0.4235, 0.5087]], "relaxed_in": "PBE+D3", "starting_structure": "a calculated one from the Materials Project", "before_relaxation": {"space_group": "C2/c", "cell": {"a": 5.349, "b": 9.029, "c": 5.385, "beta": 111.78}, "sites": [["Li", "4e", 0, 0.2403, 0.25], ["Li", "4e", 0, 0.9242, 0.25], ["Zr", "4e", 0, 0.5913, 0.25], ["O", "4c", 0.25, 0.25, 0], ["O", "8f", 0.2321, 0.4241, 0.5117]]}}, "values": {"volume_Å3_per_atom": 9.93, "density_g_per_cm3": 4.26, "formation_energy_eV_per_atom": -2.828, "band_gap_eV": 3.89, "least_direct_gap_eV": 3.93, "magnetic_order": "none"}, "notes_on_the_results": {"notes": ["Relaxed Li₂ZrO₃: space group C2/c, 12 atoms in the primitive cell, 9.93 Å³ per atom, 4.26 g/cm³", "Neighbours: Li1 has 6 O (2 at 2.14, 2 at 2.20 and 2 at 2.21 Å) [LiO₆ octahedron, angles 85 to 94°]. Li2 has 6 O (2 at 2.05, 2 at 2.18 and 2 at 2.30 Å) [LiO₆ octahedron, uneven bonds, angles 87 to 96°]. Zr has 6 O (2 at 2.07, 2 at 2.09 and 2 at 2.13 Å) [ZrO₆ octahedron, angles 84 to 93°]. O1 has 2 Zr at 2.07 Å and 4 Li (2 at 2.18 and 2 at 2.20 Å). O2 has 4 Li at 2.05 to 2.30 Å and 2 Zr at 2.09 and 2.13 Å. The shortest Li–Li distance is 2.88 Å, Li–Zr 2.98 Å and Zr–Zr 3.15 Å.", "Formation energy: −2.828 eV per atom, from bcc Li (space group Im-3m), hcp Zr (space group P6_3/mmc) and O₂ molecules.", "Magnetism: no moments survive from a start with parallel spins.", "Band gap (PBE+D3): 3.89 eV, indirect, from Γ to the zone-boundary point k = (0, 1, 0). The least direct gap is 3.93 eV, at the zone-boundary point k = (0, 1, 0). Here k is in the reciprocal axes of the conventional cell."]}, "run_times": {"this_calculation": ["PBE+D3 single point, 2 runs (12 atoms): 4 s (84 k-points, spin-polarised) and 6 s (288 k-points) on 4 vCPUs (AMD EPYC).", "PBE+D3 relaxation (12 atoms, 84 k-points, 7 steps): 6 s on 4 vCPUs (AMD EPYC).", "PBE+D3 single point with band energies, 2 runs (12 atoms, 84 k-points): 3 s (bands at 10 k-points) and 6 s (bands at 150 k-points) on 4 vCPUs (AMD EPYC).", "s-dftd3, D3 dispersion energies at several volumes (12 atoms): 1 s on 4 vCPUs (AMD EPYC).", "Together these used 1.7 vCPU-minutes."]}}